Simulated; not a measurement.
{"formula": "AsI3", "space_group": "R-3", "property": "an insulator's quasiparticle gap, as photoemission measures it", "method": {"name": "G₀W₀, starting from the crystal as relaxed in r²SCAN+rVV10", "program": "dft", "settings": {"start": "r²SCAN"}, "as_run": ["G₀W₀ from r²SCAN, by the DFT code, on the structure that r²SCAN+rVV10 relaxed in the DFT code, with the screening's full dependence on frequency and without spin–orbit coupling or phonons."], "by_quantity": ["band gap, least direct gap: G₀W₀ from r²SCAN"], "in_general": "One step of many-body perturbation theory corrects a starting functional's band edges for screened exchange and correlation. Excitons, phonons and spin–orbit coupling, which usually lower absorption edges, are left out. Started from r²SCAN it averaged 0.1 eV above 24 simple solids' measured gaps, and started from HSE06 0.3, scattering by 0.2. From r²SCAN, shallow filled d levels left gaps too narrow, by 1.4 eV in CuCl and 0.5 in ZnO, probably partly because our basis is incomplete. The DFT code calculates the quasiparticle levels. Our own scripts extrapolate them in plane waves and k-points, interpolate the corrections onto the crystal's denser bands, and for heavy atoms may estimate spin–orbit coupling from its effect in r²SCAN."}, "notes": ["G₀W₀ from r²SCAN, by the DFT code, on the structure that r²SCAN+rVV10 relaxed in the DFT code, with the screening's full dependence on frequency and without spin–orbit coupling or phonons."], "caution": "Some of these results are doubtful; see the notes after them.", "structure": {"cell": {"a": 7.156, "c": 20.42}, "sites": [["As", "6c", 0, 0, 0.1825], ["I", "18f", 0.0055, 0.325, 0.7495]], "relaxed_in": "r²SCAN+rVV10", "starting_structure": "a measured one from the Crystallography Open Database"}, "values": {"band_gap_by_G₀W₀_from_r²SCAN_in_eV": 3.11, "least_direct_gap_by_G₀W₀_from_r²SCAN_in_eV": 3.18, "excess_of_the_least_direct_gap_over_the_band_gap_by_G₀W₀_from_r²SCAN_in_eV": 0.07}, "notes_on_the_results": {"notes": ["Band gap by G₀W₀: 3.11 eV, indirect, from a point near k = (0.14, −0.07, 1.03) to a point near k = (0, 0, 0.5). At their nearest, the two edges' k-points lie 0.21 Å⁻¹ apart. The least direct gap is 3.18 eV, at a point near k = (0.03, 0, 0.83). Here k is in the reciprocal axes of the conventional cell.", "In r²SCAN without rVV10, G₀W₀'s two edge states lie 2.37 eV apart. With bare exact exchange in place of r²SCAN's exchange and correlation they would lie 7.8 eV apart, so screening takes back 4.7 eV. The quasiparticles' weights Z are 0.76 at the top and 0.76 at the bottom.", "Convergence: 16 k-points, with the screening and the empty bands cut off at 100 eV, give an unconverged 3.12 eV. Extrapolating the mesh, from 8 and 16 points, changes that by −0.01 eV. Extrapolating the basis, by runs with harder PAW files and cutoffs of up to 260 eV on a coarser mesh, and by a remainder that is fitted to higher cutoffs in small cells, changes it by 0.00 eV. An edge lies between the mesh's points, where the correction is interpolated. The numerical error is about ±0.06 eV, mostly from the basis.", "Spin–orbit coupling narrows r²SCAN's gap by 0.34 eV, and with its effect on each edge G₀W₀ would give about 2.76 eV."], "on_the_method": {"caveats": ["An edge lies between the mesh's points, where the correction is interpolated. The numerical error is about ±0.06 eV, mostly from the basis."], "uncertainty_of_the_calculation": {"band gap": "0.06 eV"}}}, "run_times": {"this_calculation": ["G₀W₀@r²SCAN quasiparticle energies with their ground state, 3 runs (8 atoms): from 11 s (4 k-points, 751 bands, 100 eV screening cutoff) to 19 s (2×2×2 k-mesh, 751 bands, 100 eV screening cutoff) on 4 vCPUs (AMD EPYC), summing to 45 s.", "G₀W₀@r²SCAN quasiparticle energies with their ground state, 2 runs (8 atoms): 8 s (16 k-points, 751 bands, 100 eV screening cutoff) and 13 s (4 k-points, 1,519 bands, 165 eV screening cutoff) on 16 vCPUs (AMD EPYC).", "G₀W₀@r²SCAN quasiparticle energies with their ground state (8 atoms, 4 k-points, 2,940 bands, 260 eV screening cutoff): 46 s on 60 vCPUs (AMD EPYC).", "r²SCAN+rVV10 single point with band energies, 2 runs (8 atoms, 50 k-points): 4 s (bands at 4 k-points) and 5 s (bands at 2 k-points) on 4 vCPUs (AMD EPYC).", "r²SCAN single point, 2 runs (8 atoms): 5 s (50 k-points) and 8 s (162 k-points) on 4 vCPUs (AMD EPYC).", "r²SCAN single point with band energies, 4 runs (8 atoms, 50 k-points): from 4 s (bands at 3 k-points) to 19 s (bands at 85 k-points) on 4 vCPUs (AMD EPYC), summing to 41 s.", "r²SCAN+SOC single point with band energies (8 atoms, 50 k-points, with a search for the band edges over many further k-points): 8 s on 16 vCPUs (AMD EPYC).", "Together these used 61 vCPU-minutes."]}}